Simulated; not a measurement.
{"formula": "ScMgSn2", "space_group": "I4/mmm", "property": "optical response and colour of a metal", "method": {"name": "r²SCAN", "program": "dft", "known_error": "In our tests on 21 metals, its reflectance near 633 nm missed the measured one by 4 percentage points in the median, but by 19 to 28 in copper, TiN and AuAl₂, and in an earlier test by 38 in VN."}, "notes": ["The spectrum is that of independent particles, without local fields or spin–orbit coupling. The free electrons' damping isn't calculated, but taken as 0.1 eV. The transitions between bands are smeared by 0.1 eV, and their lifetimes, which would smooth peaks and dips, are left out.", "A reflectance is a flat surface's at normal incidence, and the colour is that of its mirror reflection in daylight. They and ε are means over polarisations. The film is free-standing and has that mean ε, and the sunlight is AM1.5G. The sphere is far smaller than the wavelength, and a value for a range is a mean over photon energy. The dip is the lowest clear local minimum from 390 to 750 nm, and its place is only rough.", "The lowest plasmon is taken as the first energy at which ε₁ rises through zero with an ε₂ under 2, or under 5 if that zero is sharp. The strongest peak of energy loss can lie far higher. Over 8 eV ε₁ often grazes zero, so the plasmon can be many eV wide, and another zero could have counted. Its energy hasn't been tested against measurement."], "caution": "The crystal's structure or ground state is in some doubt; see the notes after the results.", "structure": {"cell": {"a": 4.486, "c": 8.986}, "sites": [["Sc", "2a", 0, 0, 0], ["Mg", "2b", 0, 0, 0.5], ["Sn", "4d", 0, 0.5, 0.25]], "relaxed_in": "r²SCAN", "starting_structure": "a calculated one from the Alexandria database"}, "values": {"unscreened_plasma_energy_of_free_electrons_eV": 5.31, "least_unscreened_plasma_energy_over_polarisations_eV": 4.76, "polarisation_of_plasmon_and_onset": "across c", "lowest_plasmon_eV": 13.68, "interband_onset_eV": null, "reflectance_percent": {"450 nm": 68, "550 nm": 63, "633 nm": 63, "650 nm": 62}, "permittivity_at_633_nm": {"ε1": -3.5, "ε2": 32}, "dip_in_reflectance": {"wavelength_nm": 740, "reflectance_percent": 58}, "interband_ε2": {"0.5 eV": 68, "0.75 eV": 55, "1 eV": 26, "1.25 eV": 26, "1.5 eV": 29, "2 eV": 31, "3 eV": 16, "5 eV": 8.3}, "plasmonic_quality_−ε1/ε2_at_633_nm": 0.11, "colour_CIELAB": {"L*": 83, "a*": 2, "b*": -4, "C*": 4}, "sunlight_absorbed_by_an_opaque_piece_percent": 35, "daylight_through_a_10_nm_film_percent": 15, "width_of_hyperbolic_range_eV": 0.0, "absorption_of_a_small_sphere_in_water_um2_per_um3": {"400 to 700 nm": 9.8, "700 to 1350 nm": 4.7}, "mean_interband_ε2_from_800_to_2500_nm": 39}, "ground_state": {"method": "r²SCAN", "program": "dft", "energy_above_hull_meV_per_atom": 104, "magnetic_order": "none"}, "notes_on_the_results": {"notes": ["The free electrons' plasma energy is 5.31 eV (5.6 across c and 4.8 along c). The plasmon is given for light polarised across c, where the crystal conducts best. With the transitions between bands, the lowest plasmon lies at 13.68 eV, where that polarisation's ε₁ rises through zero and ε₂, with the free electrons' part, is 0.14.", "Up to 8 eV, the mean ε₂ of the transitions between bands has a local peak of 32 at 1.9 eV. For light polarised across c, the ε₂ of the transitions between bands is already over 1 at 0.3 eV, the lowest energy that is looked at, so no onset is given. A clear window, in which it stays under 1 just above the plasmon, is looked for only where the plasmon lies under 5 eV.", "At 633 nm, by axis, ε is −10 + 36i across c and 9.9 + 24i along c. Depending on the polarisation, it reflects 68% across c and 52% along c, a contrast of 16 points.", "The absorption of a small sphere of it in water has no strong, clear peak between 0.5 and 5 eV, but rises to 52 μm² per μm³ by 5 eV. The sphere's plasmon needs ε₁ near −3.5 and a small ε₂.", "From 1.11 eV to 2.63 eV, ε₁ is negative for one polarisation and positive for another, and that is the widest of several such stretches. But to count as hyperbolic it has to be larger in size than ε₂ in both, and no such range is 0.05 eV wide. Within that stretch it comes nearest at 2.32 eV, where ε is −12 + 25i across c and 9.8 + 24i along c.", "The remaining notes are on the crystal's structure and ground state.", "Another structure of this formula, one from Alexandria in space group P4/mmm, lies 41 meV per atom below the crystal."]}, "run_times": {"this_property": ["r²SCAN single point with independent-particle optics (4 atoms, 800 k-points, 400-point k-mesh for the optics, 58 bands, k·p interpolation between the k-points): 26 s on 4 vCPUs (Intel Xeon)."]}}